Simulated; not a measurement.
{"material": "amorphous Al₃₈Si₂₈Sr₂₀Hf₁₄ oxynitride with 22% N", "family": "amorphous high-κ oxides", "design": {"base": "Al", "second": "Hf", "second_percent": 14, "third": "Sr", "third_percent": 20, "fourth": "Si", "fourth_percent": 28, "nitrogen": 22}, "nominal_atomic_percent": {"Al": 15.51, "Hf": 5.71, "N": 13.02, "O": 46.17, "Si": 11.43, "Sr": 8.16}, "method": "The learned potential PET-MAD-S 1.6 cooled 6 melts of about 100 atoms (starting temperature 4100 to 4300 K) at 90 to 95 K/ps, with its pressure corrected to DFT's, to 45% of their starting temperature, and then to 300 K in a few ps. r²SCAN+rVV10 then relaxed each glass's atoms and volume at 0 K. Springs kept the hot anions from pairing. So fast a quench leaves more disorder than a real glass has, and the composition may really crystallise or unmix. VASP then calculated the cells in r²SCAN+rVV10 at one k-point, without spin. A cell counts as relaxed if no force is over 0.15 eV/Å. A learned potential proposes how the ions follow a strain or a field, and directions in which it slides are pinned. That can leave one cell's modulus a fifth too high. The moduli are Voigt's averages, an upper bound. Neighbours are counted within 1.32 times the cation's usual distance to its three nearest anions, and their means are over the cations. The mean bond length averages each kind of bond's median. The formation energy is from the elements' crystals and molecules, whose runs had their own cutoff and k-meshes, with no correction. The electrons' responses are plain r²SCAN's. The spectrum is of independent electrons on a finer mesh, with the empty bands raised by HSE06's shift. Tauc's line is fitted where α is 30,000 to 200,000 per cm, and no gap is given where it ends well below the cells' lowest transitions. The index is at 633 nm, from ε∞ in a finite field, with that spectrum's dispersion.", "check_against_measurements": {"summary": "Against measurements on dense films and bulk glasses of oxides and oxynitrides, this method's mean error, and its root-mean-square error in a change, were: density 1% low and 5% (45 cases); Young's modulus 18% low and 21% (29 cases); index 1% high and 3% (34 cases); dielectric constant κ 3% low and 37% (76 cases); Tauc gap 13% low and 23% (31 cases, and 1 with no value). Over amorphous materials of all sorts, they were 1% high and 2% for 50 bond lengths, and 1% high and 13% for 53 coordination numbers. No formation energy or thermal conductivity was compared.", "properties": {"density": {"bar": "met", "least_change_taken_as_resolved": "12%"}, "Young's modulus": {"bar": "missed, with an error in a change of 21% (23% among films), against a bar of 11% and 64% for predicting no change", "least_change_taken_as_resolved": "26%"}, "refractive index": {"bar": "missed, with an error in a change of 4.1% among films, against a bar of 3.5% and 19% for predicting no change", "least_change_taken_as_resolved": "7%"}, "dielectric constant κ": {"bar": "missed, with an error in a change of 37% (45% among films), against a bar of 15% and 90% for predicting no change", "least_change_taken_as_resolved": "57%"}, "Tauc gap": {"bar": "missed, with an error in a change of 23%, against a bar of 9% and 39% for predicting no change", "least_change_taken_as_resolved": "26%"}, "mean bond length": {"bar": "missed, with an error in a change of 2.7% among films, against a bar of 2% and 22% for predicting no change", "least_change_taken_as_resolved": "4%"}, "mean coordination number": {"bar": "missed, with an error in a change of 13% (15% among films), against a bar of 10% and 69% for predicting no change", "least_change_taken_as_resolved": "17%"}}}, "density_g_per_cm3": {"mean": 4.2, "standard_error": 0.076, "cells": 6}, "youngs_modulus_gpa": {"mean": 97.901, "standard_error": 9.152, "cells": 6}, "refractive_index": {"mean": 1.788, "standard_error": 0.011, "cells": 4}, "static_dielectric_constant": {"mean": 10.623, "standard_error": 0.732, "cells": 4}, "tauc_gap_ev": {"mean": 4.602, "standard_error": 0.243, "cells": 4}, "mean_coordination": {"mean": 4.824, "standard_error": 0.084, "cells": 6}, "mean_bond_length_angstrom": {"mean": 2.049, "standard_error": 0.006, "cells": 6}, "formation_energy_ev_per_atom": {"mean": -2.803, "standard_error": 0.014, "cells": 6}, "reuss_lower_bound_on_youngs_modulus_gpa": 82.091, "neighbours": {"Al": {"N": {"number": 1.109, "median_distance_angstrom": 1.862}, "O": {"number": 3.076, "median_distance_angstrom": 1.783}}, "Hf": {"N": {"number": 1.771, "median_distance_angstrom": 2.09}, "O": {"number": 3.6, "median_distance_angstrom": 2.084}}, "N": {"Al": {"number": 1.308, "median_distance_angstrom": 1.862}, "Hf": {"number": 0.795, "median_distance_angstrom": 2.09}, "Si": {"number": 1.051, "median_distance_angstrom": 1.706}, "Sr": {"number": 0.538, "median_distance_angstrom": 2.772}}, "O": {"Al": {"number": 1.025, "median_distance_angstrom": 1.783}, "Hf": {"number": 0.457, "median_distance_angstrom": 2.084}, "Si": {"number": 0.688, "median_distance_angstrom": 1.642}, "Sr": {"number": 1.051, "median_distance_angstrom": 2.61}}, "Si": {"N": {"number": 1.206, "median_distance_angstrom": 1.706}, "O": {"number": 2.794, "median_distance_angstrom": 1.642}}, "Sr": {"N": {"number": 0.857, "median_distance_angstrom": 2.772}, "O": {"number": 5.918, "median_distance_angstrom": 2.61}}}, "spectrum": {"note": "Near and below the gap it includes the defect states that so fast a quench leaves.", "photon_energy_ev": [3.6, 4.1, 4.6, 5.1, 5.6, 6.1, 6.6, 7.1, 7.6], "epsilon_2": [0.0, 0.003, 0.05, 0.132, 0.413, 0.707, 1.214, 1.63, 2.035]}, "notes_on_the_results": {"remarks": ["HSE06's highest filled and lowest empty levels at Γ, which may be a defect's, lie 3.99, 3.95, 4.32, 3.88 eV apart in the cells. It puts the six levels on each side of the gap 0.95 eV further apart, on average, than r²SCAN does.", "Tauc's line is fitted to the cells' mean r²SCAN spectrum of independent electrons, raised by that much, where α is 30,000 to 200,000 cm⁻¹. α first reaches 10,000 cm⁻¹ at 5.00 eV and 100,000 cm⁻¹ at 6.10 eV.", "The cells' own indices are 1.789, 1.756, 1.807, 1.800, and those cells' mean density is 4.203 g/cm³."]}, "run_times": ["melt and quench on the learned potential PET-MAD-S 1.6 (with VASP's single points, to correct its pressure), 6 runs (98 to 103 atoms): 4,845 to 5,221 s each on 4 vCPUs (AMD EPYC).", "r²SCAN+rVV10 relaxation in VASP, 6 runs (98 to 103 atoms): 314 to 1,509 s each on 16 vCPUs (AMD EPYC, Intel Xeon).", "r²SCAN response to a field in VASP, 4 runs (98 to 103 atoms): 838 to 1,613 s each on 16 vCPUs (AMD EPYC, Intel Xeon).", "r²SCAN+rVV10 force constants in VASP, 4 runs (98 to 103 atoms): 427 to 774 s each on 16 vCPUs (AMD EPYC).", "r²SCAN+rVV10 elastic constants in VASP, 6 runs (98 to 103 atoms): 950 to 1,367 s each on 16 vCPUs (AMD EPYC, Intel Xeon).", "HSE06 levels in VASP, 4 runs (98 to 103 atoms): 111 to 222 s each on 16 vCPUs (AMD EPYC, Intel Xeon).", "r²SCAN optical spectrum in VASP, 4 runs (98 to 103 atoms): 619 to 813 s each on 16 vCPUs (AMD EPYC)."]}